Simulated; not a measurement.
{"formula": "ScCoIn5", "space_group": "P4/mmm", "property": "Bader charges", "method": {"name": "r²SCAN, with Bader's analysis of the density", "program": "our DFT code", "known_error": "In our tests on over 100 crystals, our DFT code's and VASP's mean charges of an element differed by 0.01 e in the median, and by about 0.3 e at most, in perchlorates, where our DFT code's match a calculation with all the electrons."}, "notes": ["Sites are numbered by element in the order of the structure's list, and are given only where an element's atoms differ by 0.05 e or more.", "A Bader charge is not an oxidation state: in a salt it's usually smaller, and in an alloy it also counts how the atoms share the space.", "Our own script averages the atoms' charges, and gives any maximum of the density on a bond between two like atoms of a non-metal or metalloid to those atoms.", "Electrons between the atoms, as in an electride, count as an atom's unless the density has a maximum there.", "The remaining notes are on the crystal's structure and ground state.", "r²SCAN puts the magnetic metals Cr, Fe and Co too low in energy beside many of their compounds, so one that has been made can seem unstable, most of all where that element is among its competing phases."], "values": {"mean_charges_e": {"Sc": 1.39, "Co": -0.49, "In": -0.18}, "charges_of_unlike_sites_e": {"In1": -0.54, "In2": -0.09}, "mean_basin_volumes_Å3": {"Sc": 12.9, "Co": 15.4, "In": 23.6}}, "structure": {"cell": {"a": 4.482, "c": 7.296}, "sites": [["Sc", "1a", 0, 0, 0], ["Co", "1b", 0, 0, 0.5], ["In", "1c", 0.5, 0.5, 0], ["In", "4i", 0, 0.5, 0.3019]], "relaxed_in": "r²SCAN", "starting_structure": "a calculated one from the Alexandria database"}, "ground_state": {"method": "r²SCAN", "program": "our DFT code", "energy_above_hull_meV_per_atom": 2, "magnetic_order": "none"}, "run_times": {"this_property": ["Our DFT code, r²SCAN single point with Bader charges (7 atoms, 640 k-points): 23 s on 4 vCPUs (AMD EPYC)."]}}